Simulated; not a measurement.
{"formula": "AgInGa4Te8", "space_group": "C2", "property": "dielectric response", "method": {"name": "r²SCAN perturbation theory for the field, and r²SCAN+rVV10 finite displacements for the vibrations, at 0 K", "program": "dft", "known_error": "In our tests against measurements, in r²SCAN, electronic permittivities over 5, in transition metals' compounds, were typically 16% too high (12 crystals), and static ones under 20 in those compounds were 13% off (10, mostly measured at room temperature)."}, "notes": ["In our tests on crystals that have gaps under 1.5 eV and no Pb or Bi, the electronic permittivity was up to 40% off.", "The indices and the reflectance, at normal incidence, hold well below the gap and above the vibrations, and the polarisability is by Clausius and Mossotti's relation. A single permittivity is a mean over directions, and the single index and the reflectance follow from the mean electronic permittivity. The principal indices are listed lowest first, and the birefringence is their spread.", "Tensors have x along a and y in the plane of a and b, and a Born tensor is that of the atom at its site's listed position, with a row for each direction of the field. An element's sites are numbered in the structure's order.", "The listed frequencies are harmonic, at Γ and transverse, with each degenerate set given once. Stability away from Γ wasn't calculated.", "The static permittivity is for a cell that keeps its shape, so it leaves out any part from a piezoelectric strain.", "The values leave out spin–orbit coupling.", "The remaining notes are on the crystal's structure and ground state.", "r²SCAN+rVV10 puts Cu's and Ag's filled d levels too high, so such a compound's gap is typically 0.6 to 1.1 eV too narrow, and can close.", "With spin–orbit coupling a gap in r²SCAN+rVV10 is usually too narrow, so it needn't be nearer the real one than the gap without."], "caution": "Some of these results are doubtful; see the notes after them.", "values": {"static_permittivity": 12.5, "electronic_permittivity": 9.65, "ionic_permittivity": 2.82, "refractive_index": 3.11, "principal_refractive_indices": [3.078, 3.119, 3.122], "birefringence": 0.044, "reflectance_below_the_gap": 0.263, "electronic_polarisability_Å3_per_formula_unit": 78.4, "static_permittivity_tensor": [[12.3, 0, 0], [0, 13.0, 0], [0, 0, 12.1]], "electronic_permittivity_tensor": [[9.72, 0, 0.03], [0, 9.75, 0], [0.03, 0, 9.48]], "born_charges_e": [{"site": "Ag", "mean": 0.94, "tensor": [[0.98, 0, -0.1], [0, 0.88, 0], [0.06, 0, 0.97]]}, {"site": "In", "mean": 2.77, "tensor": [[2.9, 0, 0.52], [0, 2.47, 0], [-0.5, 0, 2.94]]}, {"site": "Ga1", "mean": 2.6, "tensor": [[2.4, 0, -0.61], [0, 2.77, 0], [0.51, 0, 2.63]]}, {"site": "Ga2", "mean": 2.55, "tensor": [[2.58, 0, -0.57], [0, 2.73, 0], [0.61, 0, 2.34]]}, {"site": "Ga3", "mean": 2.57, "tensor": [[2.47, 0.18, 0.21], [0.05, 2.77, -0.21], [-0.19, 0.15, 2.47]]}, {"site": "Te1", "mean": -1.85, "tensor": [[-1.26, -0.72, 0.04], [-0.71, -1.89, 0.14], [0.09, 0.08, -2.4]]}, {"site": "Te2", "mean": -1.63, "tensor": [[-1.52, -0.39, 0.47], [-0.57, -1.68, 0.04], [0.27, 0.29, -1.68]]}, {"site": "Te3", "mean": -1.84, "tensor": [[-2.25, 0.13, -0.31], [0.09, -1.9, -0.84], [-0.15, -0.76, -1.37]]}, {"site": "Te4", "mean": -1.68, "tensor": [[-1.86, -0.55, -0.04], [-0.31, -1.73, -0.43], [-0.37, -0.36, -1.46]]}], "infrared_active_frequencies_cm-1": [31, 35, 40, 41, 46, 52, 52, 54, 65, 68, 69, 73, 78, 92, 96, 101, 118, 124, 127, 129, 133, 134, 139, 146, 160, 161, 162, 166, 169, 175, 176, 200, 203, 211, 213, 218, 223, 223, 224], "permittivity_that_each_adds": [0.06, 0.05, 0.05, 0.01, 0.0, 0.01, 0.09, 0.08, 0.03, 0.0, 0.01, 0.0, 0.0, 0.11, 0.02, 0.0, 0.0, 0.02, 0.04, 0.01, 0.03, 0.03, 0.0, 0.07, 0.15, 0.24, 0.52, 0.15, 0.04, 0.0, 0.21, 0.01, 0.23, 0.1, 0.17, 0.04, 0.0, 0.08, 0.14], "other_optical_frequencies_cm-1": [], "highest_polar_longitudinal_frequency_cm-1": 232}, "structure": {"cell": {"a": 8.652, "b": 11.828, "c": 8.65, "beta": 90.25}, "sites": [["Ag", "2a", 0, 0, 0], ["In", "2b", 0, 0.5052, 0.5], ["Ga", "2a", 0, 0.5145, 0], ["Ga", "2b", 0, 0.99, 0.5], ["Ga", "4c", 0.2379, 0.7528, 0.2463], ["Te", "4c", 0.0079, 0.366, 0.2352], ["Te", "4c", 0.0204, 0.8635, 0.7429], ["Te", "4c", 0.2319, 0.1395, 0.4861], ["Te", "4c", 0.2452, 0.6398, 0.9879]], "relaxed_in": "r²SCAN+rVV10", "starting_structure": "a guess, made by putting other elements into another crystal's structure, and relaxing or resizing it with learned potentials"}, "ground_state": {"method": "r²SCAN+rVV10", "program": "dft", "energy_above_hull_meV_per_atom": 0, "magnetic_order": "none"}, "notes_on_the_results": {"notes": ["The least direct gap is only 0.57 eV in r²SCAN+rVV10, whose gaps are usually too narrow, so the electronic permittivity and the figures that grow with it may be too large. In our tests r²SCAN's ε∞ was 7% above measurement in GaAs, but 29% in Cu₂O, whose band edge has d states.", "Of the 2.82 that the ions add to the mean permittivity, 0.52 comes from the vibration at 162 cm⁻¹ (kinetic energy 50% Ga and 43% Te), 0.24 from that at 161 cm⁻¹ (45% Te, 32% In and 23% Ga) and 0.23 from that at 203 cm⁻¹ (70% Ga and 30% Te). The lowest vibration that adds 0.1 or more is at 92 cm⁻¹ (75% Te and 24% Ga), and adds 0.11. The polar vibrations' mean frequency, weighted by what each adds and taken over inverse squares, is 106 cm⁻¹. That leaves out those under 35 cm⁻¹, which together add only 0.06.", "The lowest optical vibration's kinetic energy is 61% Te, 18% Ga and 11% Ag, and the highest one's 76% Ga and 24% Te."]}, "run_times": {"this_property": ["r²SCAN+rVV10 finite-difference Γ-point phonons with their ground state (14 atoms, 96 k-points): 6.6 min on 16 vCPUs (AMD EPYC).", "r²SCAN DFPT permittivity and Born charges with their ground state (14 atoms, 96 k-points, further k-points of its own for the field's response): 12 min on 16 vCPUs (Intel Xeon).", "Together these used 5.1 vCPU-hours."]}}